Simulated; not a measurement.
{"property": "how strain changes a hop's barrier", "host": "germanium", "formula": "Ge", "defect": "an interstitial Ar", "symbol": "Ar_i", "method": "Plane-wave PAW DFT, in a supercell of 256 sites with one k-point away from Γ, Gaussian smearing of 0.01 eV and no symmetry, at 0 K and without vibrations, dispersion or spin–orbit coupling. The starts are the lowest form and the highest saddle of the lowest path for long-range travel that a search with elastic bands had found in r²SCAN, without strain and with an older build. r²SCAN relaxed the atoms to 0.005 eV/Å without strain, and to 0.01 at each strain of the series. The saddle, to twice those forces, came from a minimum-mode search that tested its curvature and order once but not its ends, and was mostly followed by relaxations across that mode and our own Newton steps along it. HSE06 and PBEsol each moved the atoms again, without strain. Each method has its own lattice and elastic constants, and its cutoff's middle is 450 eV in r²SCAN, 390 eV in HSE06 and 390 eV in PBEsol. Each relaxed cell was searched for lower electronic states. A strained one starts from the unstrained structure and magnetic order, so another form may come lower under strain. Dipoles come from the stress less the perfect supercell's, averaged over the defect's own symmetry.", "known_error": "This kind missed its check against measurements. The main methods missed five measured migration volumes, all small, by 93% of their mean size on average. Only one was in a host with a gap, germanium, where r²SCAN has the right sign but over twice the size. No saddle's anisotropy was checked. A migration volume can depend on the supercell's size, mostly in oxides and Ge. In r²SCAN a larger supercell changed 13 of 77 migration volumes by over 10% and 0.5 Å³, with a median of 19% among those. Ten of them were among the 32 in oxides, and two among the five in Ge.", "definitions": "Strain and stress are positive in tension. The conventional cell's a lies along x and its b in the plane of x and y, and tensors are listed as xx, yy, zz, yz, xz and xy. The elastic dipole is minus the formation energy's slope in the strain, with the atoms' chemical potentials fixed. The relaxation volume is that energy's slope in the pressure, where 1 Å³ is 6.24 meV/GPa. It's the crystal's change of volume at a fixed number of sites. An atom's listed neighbours are only its nearest, and may leave out bonds that are over about a tenth longer. Germanium's gap and conduction edge are taken at L, as in the real crystal, though a method can put Γ lower. The barrier is the saddle's energy over the lowest form's, which needn't lie beside it, and leaves out the defect's formation. The migration dipole is the saddle's less the mean over the lowest form's orientations, and a positive migration volume means that pressure raises the barrier. Under biaxial strain the crystal is a film on the named plane with a free face, and under uniaxial stress a bar along the named direction with free sides, both by linear elasticity. Slopes are for the printed orientation under each equivalent plane or direction. The series takes at each sign the one that lowers the energy most, as if the defect could turn, and does so for the form and the saddle separately, so it gives the easiest copy of this hop, which needn't be enough for long-range travel. The barrier's slopes hold only while a strain splits the lowest form's orientations by less than kT.", "notes": ["In this host relaxation volumes, and the slopes that follow from them, depend on the supercell's size. In r²SCAN a larger supercell changed 9 of 13 tested states' relaxation volumes in this host by 12 to 36%.", "This charge needn't be the stable one at a given Fermi level."], "host_crystal": {"space_group": "Fd-3m", "a_b_c_Å": {"r²SCAN": [5.676, 5.676, 5.676], "HSE06": [5.686, 5.686, 5.686], "PBEsol": [5.676, 5.676, 5.676]}, "volume_per_atom_Å3": {"r²SCAN": 22.86, "HSE06": 22.98, "PBEsol": 22.85}, "bulk_modulus_GPa": {"r²SCAN": 72, "HSE06": 72, "PBEsol": 68}, "elastic_constants_in_r²SCAN_GPa": {"C11": 127, "C12": 44, "C44": 67}, "band_gap_eV": {"r²SCAN": 0.43, "HSE06": 0.74, "PBEsol": 0.09}, "gap_under_pressure_meV_per_GPa": {"r²SCAN": 46.5, "HSE06": 50.6, "PBEsol": 44.1}}, "lowest_form": {"charge": 0, "net_spin_μB": 0, "structure_in_r²SCAN": {"point_group_within_0.04_Å": "-43m", "in_words": "One Ar lies between the sites, with 4 Ge at 2.66 Å and 6 Ge at 2.93 Å.", "nearest_atoms_Å": ["Ar 0.00 0.00 0.00", "Ge -1.54 -1.54 1.54", "Ge 1.54 1.54 1.54", "Ge 1.54 -1.54 -1.54", "Ge -1.54 1.54 -1.53", "Ge 0.00 0.00 -2.93", "Ge 0.00 -2.93 0.00", "Ge 2.93 0.00 0.00", "Ge -2.93 0.00 0.00", "Ge 0.00 2.93 0.00", "Ge 0.00 0.00 2.93"]}, "Bader_charges_and_volumes_in_r²SCAN": "Ar -0.18 e and 16.7 Å³", "elastic_dipole_eV": {"r²SCAN": [13.6, 13.6, 13.6, 0.0, 0.0, 0.0], "HSE06": [13.1, 13.1, 13.1, 0.0, 0.0, 0.0], "PBEsol": [12.1, 12.1, 12.1, 0.0, 0.0, 0.0]}, "relaxation_volume_Å3": {"r²SCAN": 30.3, "HSE06": 29.1, "PBEsol": 28.6}}, "saddle": {"charge": 0, "net_spin_μB": 0, "structure_in_r²SCAN": {"point_group_within_0.04_Å": "-3m", "in_words": "One Ar lies between the sites, with 6 Ge at 2.63 Å.", "nearest_atoms_Å": ["Ar 0.00 0.00 0.00", "Ge -0.85 -0.85 -2.34", "Ge 2.34 -0.85 0.85", "Ge 0.85 -2.34 -0.85", "Ge -0.85 2.34 0.85", "Ge -2.34 0.85 -0.85", "Ge 0.85 0.85 2.34"]}, "Bader_charges_and_volumes_in_r²SCAN": "Ar -0.17 e and 17.3 Å³", "elastic_dipole_eV": {"r²SCAN": [14.8, 14.8, 14.8, 6.7, 6.7, -6.7], "HSE06": [14.4, 14.4, 14.4, 6.5, 6.5, -6.5], "PBEsol": [13.3, 13.3, 13.3, 6.0, 6.0, -6.0]}, "relaxation_volume_Å3": {"r²SCAN": 33.1, "HSE06": 32.0, "PBEsol": 31.3}}, "hop": {"largest_moves_between_its_ends": "Ar by (-1.4, -1.4, 1.4) Å", "barrier_eV": {"r²SCAN": 1.27, "HSE06": 1.33, "PBEsol": 1.19}, "migration_dipole_eV": {"r²SCAN": [1.2, 1.2, 1.2, 6.7, 6.7, -6.7], "HSE06": [1.3, 1.3, 1.3, 6.5, 6.5, -6.5], "PBEsol": [1.2, 1.2, 1.2, 6.0, 6.0, -6.0]}, "migration_volume_Å3": {"r²SCAN": 2.8, "HSE06": 3.0, "PBEsol": 2.8}, "slopes_of_the_barrier": {"meV_per_%_of_biaxial_strain": {"(0 0 1), (0 1 0), (1 0 0)": {"r²SCAN": -16, "HSE06": -17, "PBEsol": -14}}, "meV_per_%_of_strain_under_uniaxial_stress": {"[1 1 0], [1 0 -1], [0 1 -1]": {"r²SCAN": 60, "HSE06": 58, "PBEsol": 56}, "[1 -1 0], [0 1 1], [1 0 1]": {"r²SCAN": -76, "HSE06": -75, "PBEsol": -69}}}, "classical_rates_with_an_assumed_prefactor_of_1e13_per_s": {"at_400_°C": {"log10_of_hops_per_s": {"r²SCAN": 3.5, "HSE06": 3.0, "PBEsol": 4.1}, "factor_at_1_GPa_of_pressure": {"r²SCAN": 0.74, "HSE06": 0.73, "PBEsol": 0.74}, "range_of_the_methods_in_decades": 1.1}}}, "agreement_of_the_methods": "Each of the defect's volumes and slopes has 3 methods. Of the 6 that aren't close to zero, they agree on every sign, and their range is a median 7% of the largest size. With r²SCAN in a supercell of 440 sites with its own shape and k-point, the migration volume is 2.7 Å³ against 2.8, which differs by 0% of the host's volume per atom. Its dipole's components change by up to 0.0 eV and its principal values by 0.1, of at most 12.2. The barrier there is 1.24 eV against 1.27, a change of 2%.", "series_in_r²SCAN": {"hydrostatic_pressure": {"volume_change_%": [-1.5, 0.0, 1.5], "pressure_GPa": [1.12, 0.0, -1.04], "lowest_form": {"change_in_formation_energy_meV": [207, 0, -200], "mean_distance_from_Ar_to_its_10_nearest_Ge_Å": [2.808, 2.822, 2.836]}, "saddle": {"change_in_formation_energy_meV": [225, 0, -219], "mean_distance_from_Ar_to_its_6_nearest_Ge_Å": [2.621, 2.634, 2.646]}, "barrier_eV": [1.292, 1.274, 1.255]}, "biaxial_strain_on_(0 0 1)_unless_another_is_named": {"strain_%": [-2.0, -1.0, 0.0, 1.0, 2.0], "stress_GPa": [-3.03, -1.46, 0.0, 1.35, 2.52], "volume_change_per_unit_strain": 1.3, "lowest_form": {"change_in_formation_energy_meV": [363, 179, 0, -174, -344], "mean_distance_from_Ar_to_its_10_nearest_Ge_Å": [2.798, 2.81, 2.822, 2.834, 2.847]}, "saddle": {"change_in_formation_energy_meV": [385, 193, 0, -193, -386], "mean_distance_from_Ar_to_its_6_nearest_Ge_Å": [2.613, 2.623, 2.634, 2.644, 2.655]}, "barrier_eV": [1.296, 1.288, 1.274, 1.256, 1.232]}, "uniaxial_stress_along_[1 1 0]_unless_another_is_named": {"strain_%": [-1.0, 0.0, 1.0], "stress_GPa": [-1.42, 0.0, 1.34], "volume_change_per_unit_strain": 0.64, "lowest_form": {"change_in_formation_energy_meV": [86, 0, -87], "mean_distance_from_Ar_to_its_10_nearest_Ge_Å": [2.816, 2.822, 2.828]}, "saddle": {"direction": ["[1 1 0]", null, "[1 -1 0]"], "change_in_formation_energy_meV": [25, 0, -163], "mean_distance_from_Ar_to_its_6_nearest_Ge_Å": [2.631, 2.634, 2.641]}, "barrier_eV": [1.213, 1.274, 1.198]}}, "run_times": ["r²SCAN relaxation and search for lower states of the perfect supercell, in the DFT code, 2 runs (256 to 440 atoms): 252 to 864 s each on 32 vCPUs (AMD EPYC).", "r²SCAN relaxation and search for lower states, in the DFT code, 2 runs (257 to 441 atoms): 373 to 1,091 s each on 32 vCPUs (Intel Xeon).", "r²SCAN relaxations and searches for lower states under strain of the perfect supercell, in the DFT code, 4 runs (256 atoms): 372 to 753 s each on 32 vCPUs (AMD EPYC).", "r²SCAN relaxations and searches for lower states under strain, in the DFT code (257 atoms): 3,241 s on 32 vCPUs (AMD EPYC).", "r²SCAN saddle search and search for lower states, in the DFT code, 2 runs (257 to 441 atoms): 1,287 to 1,458 s each on 32 vCPUs (AMD EPYC, Intel Xeon).", "r²SCAN saddle searches and searches for lower states under strain, in the DFT code (257 atoms): 2,711 s on 32 vCPUs (Intel Xeon).", "HSE06 relaxation and search for lower states of the perfect supercell, in the DFT code (256 atoms): 84 s on one H200.", "HSE06 relaxation and search for lower states, in the DFT code (257 atoms): 81 s on one H200.", "HSE06 saddle search and search for lower states, in the DFT code (257 atoms): 80 s on one H200.", "PBEsol relaxation and search for lower states of the perfect supercell, in the DFT code (256 atoms): 150 s on 32 vCPUs (AMD EPYC).", "PBEsol relaxation and search for lower states, in the DFT code (257 atoms): 214 s on 32 vCPUs (Intel Xeon).", "PBEsol saddle search and search for lower states, in the DFT code (257 atoms): 491 s on 32 vCPUs (Intel Xeon).", "r²SCAN relaxation and search for lower states, in the DFT code, in which at least one calculation stopped for want of memory (441 atoms): 898 s on 32 vCPUs (AMD EPYC).", "r²SCAN saddle search and search for lower states, in the DFT code, in which at least one calculation stopped for want of memory (441 atoms): 750 s on 32 vCPUs (Intel Xeon)."]}